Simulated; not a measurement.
{"formula": "RuBr4F6", "space_group": "P2_1/c", "property": "electric field gradients and quadrupole couplings", "method": {"name": "r²SCAN+rVV10", "program": "dft", "known_error": "In our tests on 74 crystals, none a known magnet or with a U, 83 quadrupole couplings lay typically 10% from the measured ones, but small ones can be far off, and in four salts with nearly degenerate d orbitals Fe's Mössbauer splittings were mostly 1.6 to 3 times too large."}, "notes": ["The gradients are for atoms at rest. Vzz is the tensor's principal value of largest size. A coupling is the size of eQVzz/h, for the isotope's tabulated quadrupole moment Q (Stone, IAEA, INDC(NDS)-0833, 2021). A site's number counts its element's sites in the structure's order.", "The gradients are those of the magnetic state, whose order, uneven filling of the orbitals or slight distortion can give a site a gradient or an asymmetry that the structure's symmetry forbids. Where it makes a site's atoms differ, the largest is given. An NQR line leaves out the hyperfine field of that order, which would split it.", "The remaining notes are on the crystal's structure and ground state.", "Without a U, the gap in r²SCAN+rVV10 of a compound with moments on an open d shell can be several times too narrow.", "r²SCAN+rVV10 can choose the wrong magnetic order, or give one to a crystal that really has none."], "caution": "The crystal's structure or ground state is in some doubt; see the notes after the results.", "structure": {"cell": {"a": 5.304, "b": 10.714, "c": 7.481, "beta": 87.09}, "sites": [["Ru", "2a", 0, 0, 0], ["Br", "4e", 0.236, 0.131, 0.4512], ["Br", "4e", 0.4479, 0.649, 0.8594], ["F", "4e", 0.1319, 0.576, 0.2895], ["F", "4e", 0.0957, 0.639, 0.6344], ["F", "4e", 0.3048, 0.078, 0.0374]], "relaxed_in": "r²SCAN+rVV10", "starting_structure": "a guess, made by putting other elements into another crystal's structure, and relaxing or resizing it with learned potentials"}, "values": {"sites": {"Ru": {"Vzz_1e21_V_per_m2": -4.58, "asymmetry": 0.45, "isotope": "101Ru", "quadrupole_coupling_size_MHz": 50.9, "highest_NQR_line_MHz": 14.7}, "Br1": {"Vzz_1e21_V_per_m2": 92.0, "asymmetry": 0.47, "Vzz_axis": "towards a neighbouring Br", "isotope": "79Br", "quadrupole_coupling_size_MHz": 686, "highest_NQR_line_MHz": 356}, "Br2": {"Vzz_1e21_V_per_m2": 98.2, "asymmetry": 0.43, "Vzz_axis": "towards a neighbouring Br", "isotope": "79Br", "quadrupole_coupling_size_MHz": 733, "highest_NQR_line_MHz": 378}, "F1": {"Vzz_1e21_V_per_m2": 13.5, "asymmetry": 0.1}, "F2": {"Vzz_1e21_V_per_m2": 13.8, "asymmetry": 0.15}, "F3": {"Vzz_1e21_V_per_m2": 13.0, "asymmetry": 0.06}}}, "ground_state": {"method": "r²SCAN+rVV10", "program": "dft", "energy_above_hull_meV_per_atom": 0, "magnetic_order": "antiferromagnetic"}, "notes_on_the_results": {"notes": ["By Löwdin's projections, Br1's p orbital along the axis of Vzz holds 1.08 electrons, and the two across it 1.86 each on average; Br2's p orbital along the axis of Vzz holds 1.04 electrons, and the two across it 1.87 each on average. These counts move charge from anions to cations, so they compare only between sites with like neighbours, and to about 0.03 electron. In our tests such counts followed large changes of a gradient, but not always those of about 10%.", "The remaining notes are on the crystal's structure and ground state.", "The ground state leaves out spin–orbit coupling, which is strong on Ru, and can change or remove the moments, and with them the order and any gap."]}, "run_times": {"this_property": ["r²SCAN+rVV10 single point with electric field gradients (22 atoms, 108 k-points, spin-polarised): 25 s on 16 vCPUs (AMD EPYC).", "r²SCAN+rVV10 single point (22 atoms, 108 k-points, spin-polarised): 53 s on 16 vCPUs (Intel Xeon).", "Together these used 21 vCPU-minutes."]}}